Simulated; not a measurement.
{"formula": "KAgHfF6", "space_group": "P312", "property": "band gap", "method": {"name": "HSE06, without phonons or spin–orbit coupling, but for the values that name the coupling", "program": "dft"}, "notes": ["The change that spin–orbit coupling makes to the gap is from HSE06 made self-consistent with it."], "structure": {"cell": {"a": 6.039, "c": 5.23}, "sites": [["K", "1a", 0, 0, 0], ["Ag", "1d", "1/3", "2/3", 0.5], ["Hf", "1f", "2/3", "1/3", 0.5], ["F", "6l", 0.3932, 0.0561, 0.715]], "relaxed_in": "r²SCAN", "starting_structure": "a calculated one from the Alexandria database"}, "values": {"band_gap_eV": 5.36, "gap_type": "indirect, but nearly direct", "valence_top_at": "A", "conduction_bottom_at": "Γ", "least_direct_gap_eV": 5.38, "least_direct_gap_at": "Γ", "band_gap_with_spin_orbit_eV": 5.25, "least_direct_gap_with_spin_orbit_eV": 5.28}, "ground_state": {"method": "r²SCAN", "program": "dft", "energy_above_hull_meV_per_atom": 50, "band_gap_eV": 3.82, "band_gap_with_spin_orbit_eV": 3.71, "magnetic_order": "none"}, "notes_on_the_results": {"on_the_method": {"known_error": "In our tests on ten ionic halides to which it gave 4 to 6 eV, HSE06 was 1.1 to 2.6 eV narrower than the measured band gap."}}, "run_times": {"this_property": ["HSE06 single point with band energies (9 atoms, 36 k-points, bands at 2 k-points): 12 s on 16 vCPUs (AMD EPYC).", "HSE06 single point (9 atoms, 36 k-points): 9 s on 16 vCPUs (AMD EPYC).", "HSE06+SOC single point (9 atoms, 36 k-points): 34 s on 16 vCPUs (AMD EPYC).", "Together these used 15 vCPU-minutes."]}}